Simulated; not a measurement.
{"formula": "ScFe3Co8Ga4", "space_group": "R-3m", "property": "magnetic ground state among collinear orders", "method": {"name": "r²SCAN", "program": "dft", "known_error": "On metals of V to Ni other than oxides and halides in our tests, it told rightly whether a magnet has a net moment or is an antiferromagnet in 82 of 96, made strong magnets' net moments 14% too large on average, and gave moments to 13 of 22 that have no magnetic order. Its competing phases and elements may have used any of our builds. Put on one zero, their energies agreed within 0.13 meV per atom in nine of ten, but about one magnetic run in fifty ended in another state."}, "notes": ["The moments are spins alone, and a site's is that within a sphere whose radius is about 0.4 of its atom's shortest bond.", "A label such as Fe1 counts that element's sites, in the structure's order.", "The polarisation is averaged over about 0.1 eV.", "Moments that are too large can reverse the polarisation's sign, as they do in iron.", "r²SCAN puts the magnetic metals Cr, Fe and Co too low in energy beside many of their compounds, so one that has been made can seem unstable, most of all where that element is among its competing phases.", "In our tests r²SCAN made most magnetic metals' net moments too large, a few by over half. A weak moment can be several times too large, and even a large one may not be real."], "caution": "Some of these results are doubtful; see the notes after them.", "values": {"magnetic_order": "ferromagnetic", "kind_of_order_is_decided_in_this_method": true, "net_moment_μB_per_formula_unit": 15.8, "magnetisation_T": 0.97, "site_moments_μB": {"Sc": -0.24, "Fe1": 2.95, "Fe2": 2.94, "Co1": 1.17, "Co2": 1.33, "Co3": 0.71, "Co4": 1.31, "Ga1": -0.06, "Ga2": -0.06}, "spin_polarisation_at_fermi_level_percent": 16, "list_of_orders": [{"order": "parallel spins", "energy_meV_per_magnetic_atom": 0}, {"order": "spins opposed in none of the Co3–Fe2 pairs at 2.43 Å, none of the Co4–Fe1 pairs at 2.45 Å, none of the Co1–Fe2 pairs at 2.46 Å, none of the Co1–Co4 pairs at 2.83 Å and all of the Co3–Co3 pairs at 3.02 Å", "energy_meV_per_magnetic_atom": 10.6}, {"order": "spins opposed in none of the Co3–Fe2 pairs at 2.43 Å, all of the Co4–Fe1 pairs at 2.45 Å, none of the Co1–Fe2 pairs at 2.46 Å, none of the Co1–Co4 pairs at 2.83 Å and none of the Co3–Co3 pairs at 3.02 Å", "energy_meV_per_magnetic_atom": 72}, {"order": "spins opposed in all of the Co3–Fe2 pairs at 2.43 Å, all of the Co4–Fe1 pairs at 2.45 Å, none of the Co1–Fe2 pairs at 2.46 Å, none of the Co1–Co4 pairs at 2.83 Å and none of the Co3–Co3 pairs at 3.02 Å", "energy_meV_per_magnetic_atom": 110}]}, "structure": {"cell": {"a": 4.049, "c": 39.923}, "sites": [["Sc", "3a", 0, 0, 0], ["Fe", "3b", 0, 0, 0.5], ["Fe", "6c", 0, 0, 0.2485], ["Co", "6c", 0, 0, 0.0654], ["Co", "6c", 0, 0, 0.1872], ["Co", "6c", 0, 0, 0.3095], ["Co", "6c", 0, 0, 0.4388], ["Ga", "6c", 0, 0, 0.1261], ["Ga", "6c", 0, 0, 0.3768]], "relaxed_in": "r²SCAN", "starting_structure": "a calculated one from the Materials Project"}, "ground_state": {"method": "r²SCAN", "program": "dft", "energy_above_hull_meV_per_atom": 35}, "notes_on_the_results": {"notes": ["By their coarse meshes of k-points, the list's energies can be several meV off.", "This is the lowest state found from 49 collinear starts. The list's distances and energies, per Fe or Co atom, are from rougher runs with fewer k-points, on the structure relaxed from parallel spins. With the two compared states relaxed and with the full k-points, the best other state lies 9.3 meV per Fe or Co atom higher. The list leaves out further states, from +100 up."]}}